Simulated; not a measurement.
{"series": "A metal's adatom takes a ligand from the terrace and desorbs (the metal and its face: Re on Re(0001); the element that it takes: F; the atoms of that element that it already has: 1; its other ligands, which are O atoms: 0)", "what_changes": "the atoms of that element on the cell's terrace", "about": "These values are gathered from the members' own records, and the series may have further members that aren't given here. A pair of members is compared in the methods that have both. The methods disagree on it if two put it in opposite orders, each by more than any stated margin, and it's otherwise too close to tell if one is within that margin. Signs are counted likewise. A percentage is null where the mean size is within the margin. Agreement between methods doesn't show that they're right.", "quantities": [{"quantity": "the barrier to the ligand's uptake, from the lowest earlier minimum, in eV", "methods_and_checks": ["Plane-wave PAW DFT on slabs in the DFT code, with no zero-point terms. A learned potential proposed the structures, r²SCAN+rVV10 converged them, and any other method is a single point on those. This sort of step hasn't been checked against measurements. In a related check of 14 measured bonds of H, O, Cl and I atoms to metals, r²SCAN+rVV10 overbound by a mean 12% (28% in the four with a halogen), where RPBE erred by 5%. RPBE has no dispersion term, so can put a state that dispersion binds, as it does a large adsorbed molecule, far too high. The methods' agreement is therefore also counted without it. Each member's path starts from just one arrangement. So a difference of several tenths of an eV, or as much as a barrier itself, may only reflect the side from which the ligand comes, or a missed path."], "members": [{"member": "1", "note": "Its own record lists a doubt. The barrier counts from before a move of 1.3 Å to the path's start, whose own saddle wasn't located. ", "r²SCAN+rVV10": 0.72, "rev-vdW-DF2": 0.58, "RPBE": 0.51}, {"member": "4", "note": "Its own record lists a doubt. It counts from a form of the surface 0.33 eV below the prepared one.", "r²SCAN+rVV10": 0.84, "rev-vdW-DF2": 0.7, "RPBE": 0.62}], "agreement": {"margin": 0.03, "all methods but RPBE": {"on_each_member's_sign": {"agree": 2, "disagree": 0}, "on_each_pair's_order": {"agree": 1, "disagree": 0}}, "all methods": {"on_each_member's_sign": {"agree": 2, "disagree": 0}, "on_each_pair's_order": {"agree": 1, "disagree": 0}}, "rev-vdW-DF2 against r²SCAN+rVV10": {"on_each_member's_sign": {"agree": 2, "disagree": 0}, "on_each_pair's_order": {"agree": 1, "disagree": 0}, "mean_difference": -0.14, "mean_absolute_difference_as_percent_of_the_mean_size": 17.9, "mean_absolute_difference_in_changes_between_members_as_percent_of_their_mean_size": 0.0}, "RPBE against r²SCAN+rVV10": {"on_each_member's_sign": {"agree": 2, "disagree": 0}, "on_each_pair's_order": {"agree": 1, "disagree": 0}, "mean_difference": -0.215, "mean_absolute_difference_as_percent_of_the_mean_size": 27.6, "mean_absolute_difference_in_changes_between_members_as_percent_of_their_mean_size": 8.3}}}, {"quantity": "the reaction energy of the ligand's uptake, to the lowest adsorbed product found, in eV", "methods_and_checks": ["Plane-wave PAW DFT on slabs in the DFT code, with no zero-point terms. A learned potential proposed the structures, r²SCAN+rVV10 converged them, and any other method is a single point on those. This sort of step hasn't been checked against measurements. In a related check of 14 measured bonds of H, O, Cl and I atoms to metals, r²SCAN+rVV10 overbound by a mean 12% (28% in the four with a halogen), where RPBE erred by 5%. RPBE has no dispersion term, so can put a state that dispersion binds, as it does a large adsorbed molecule, far too high. The methods' agreement is therefore also counted without it."], "members": [{"member": "1", "note": "Its own record lists a doubt.", "r²SCAN+rVV10": -0.02, "rev-vdW-DF2": -0.13, "RPBE": -0.22}, {"member": "4", "note": "Its own record lists a doubt. It counts from a form of the surface 0.33 eV below the prepared one.", "r²SCAN+rVV10": 0.05, "rev-vdW-DF2": -0.05, "RPBE": -0.17}], "agreement": {"margin": 0.03, "all methods but RPBE": {"on_each_member's_sign": {"agree": 0, "disagree": 1, "too_close_to_tell": 1}, "on_each_pair's_order": {"agree": 1, "disagree": 0}}, "all methods": {"on_each_member's_sign": {"agree": 0, "disagree": 1, "too_close_to_tell": 1}, "on_each_pair's_order": {"agree": 1, "disagree": 0}}, "rev-vdW-DF2 against r²SCAN+rVV10": {"on_each_member's_sign": {"agree": 0, "disagree": 1, "too_close_to_tell": 1}, "on_each_pair's_order": {"agree": 1, "disagree": 0}, "mean_difference": -0.105, "mean_absolute_difference_as_percent_of_the_mean_size": 300.0, "mean_absolute_difference_in_changes_between_members_as_percent_of_their_mean_size": 14.3}, "RPBE against r²SCAN+rVV10": {"on_each_member's_sign": {"agree": 0, "disagree": 1, "too_close_to_tell": 1}, "on_each_pair's_order": {"agree": 1, "disagree": 0}, "mean_difference": -0.21, "mean_absolute_difference_as_percent_of_the_mean_size": 600.0, "mean_absolute_difference_in_changes_between_members_as_percent_of_their_mean_size": 28.6}}}, {"quantity": "the desorption energy of the lowest adsorbed product found, in eV", "methods_and_checks": ["Plane-wave PAW DFT on slabs in the DFT code, with no zero-point terms. A learned potential proposed the structures, r²SCAN+rVV10 converged them, and any other method is a single point on those. This sort of step hasn't been checked against measurements. In a related check of 14 measured bonds of H, O, Cl and I atoms to metals, r²SCAN+rVV10 overbound by a mean 12% (28% in the four with a halogen), where RPBE erred by 5%. RPBE has no dispersion term, so can put a state that dispersion binds, as it does a large adsorbed molecule, far too high. The methods' agreement is therefore also counted without it."], "members": [{"member": "1", "note": "Its own record lists a doubt.", "r²SCAN+rVV10": 5.68, "rev-vdW-DF2": 5.9, "RPBE": 4.66}, {"member": "4", "note": "Its own record lists a doubt.", "r²SCAN+rVV10": 5.62, "rev-vdW-DF2": 5.82, "RPBE": 4.6}], "agreement": {"margin": 0.03, "all methods but RPBE": {"on_each_member's_sign": {"agree": 2, "disagree": 0}, "on_each_pair's_order": {"agree": 1, "disagree": 0}}, "all methods": {"on_each_member's_sign": {"agree": 2, "disagree": 0}, "on_each_pair's_order": {"agree": 1, "disagree": 0}}, "rev-vdW-DF2 against r²SCAN+rVV10": {"on_each_member's_sign": {"agree": 2, "disagree": 0}, "on_each_pair's_order": {"agree": 1, "disagree": 0}, "mean_difference": 0.21, "mean_absolute_difference_as_percent_of_the_mean_size": 3.7, "mean_absolute_difference_in_changes_between_members_as_percent_of_their_mean_size": 33.3}, "RPBE against r²SCAN+rVV10": {"on_each_member's_sign": {"agree": 2, "disagree": 0}, "on_each_pair's_order": {"agree": 1, "disagree": 0}, "mean_difference": -1.02, "mean_absolute_difference_as_percent_of_the_mean_size": 18.1, "mean_absolute_difference_in_changes_between_members_as_percent_of_their_mean_size": 0.0}}}, {"quantity": "the reaction energy, to the product in the gas, in eV", "methods_and_checks": ["Plane-wave PAW DFT on slabs in the DFT code, with no zero-point terms. A learned potential proposed the structures, r²SCAN+rVV10 converged them, and any other method is a single point on those. This sort of step hasn't been checked against measurements. In a related check of 14 measured bonds of H, O, Cl and I atoms to metals, r²SCAN+rVV10 overbound by a mean 12% (28% in the four with a halogen), where RPBE erred by 5%. RPBE has no dispersion term, so can put a state that dispersion binds, as it does a large adsorbed molecule, far too high. The methods' agreement is therefore also counted without it."], "members": [{"member": "1", "note": "Its own record lists a doubt.", "r²SCAN+rVV10": 5.66, "rev-vdW-DF2": 5.77, "RPBE": 4.44}, {"member": "4", "note": "Its own record lists a doubt. It counts from a form of the surface 0.33 eV below the prepared one.", "r²SCAN+rVV10": 5.67, "rev-vdW-DF2": 5.78, "RPBE": 4.44}], "agreement": {"margin": 0.03, "all methods but RPBE": {"on_each_member's_sign": {"agree": 2, "disagree": 0}, "on_each_pair's_order": {"agree": 0, "disagree": 0, "too_close_to_tell": 1}}, "all methods": {"on_each_member's_sign": {"agree": 2, "disagree": 0}, "on_each_pair's_order": {"agree": 0, "disagree": 0, "too_close_to_tell": 1}}, "rev-vdW-DF2 against r²SCAN+rVV10": {"on_each_member's_sign": {"agree": 2, "disagree": 0}, "on_each_pair's_order": {"agree": 0, "disagree": 0, "too_close_to_tell": 1}, "mean_difference": 0.11, "mean_absolute_difference_as_percent_of_the_mean_size": 1.9, "mean_absolute_difference_in_changes_between_members_as_percent_of_their_mean_size": null}, "RPBE against r²SCAN+rVV10": {"on_each_member's_sign": {"agree": 2, "disagree": 0}, "on_each_pair's_order": {"agree": 0, "disagree": 0, "too_close_to_tell": 1}, "mean_difference": -1.22, "mean_absolute_difference_as_percent_of_the_mean_size": 21.6, "mean_absolute_difference_in_changes_between_members_as_percent_of_their_mean_size": null}}}]}